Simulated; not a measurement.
{"reaction": "Y(nPr)3 → Y(nPr)2 + nPr", "what": "Loss of nPr from tripropylyttrium as a radical, in the gas", "ligands": {"nPr": "propyl"}, "about": "Each species is calculated as one uncharged molecule in vacuum, in its lowest form found, whatever its form in a real solid, liquid or vapour. Molecules are chosen to fill series, and some have never been made.", "series": ["Loss of nPr from M(nPr)3 as a radical, in the gas", "Loss of X from YX3 as a radical, in the gas", "Loss of nPr from Y(nPr)Z2 as a radical, in the gas"], "method": {"program": "The DFT code, in Gaussian basis sets, with all electrons and scalar relativity (X2C).", "structures": "Shapes, conformers and spins were searched with the learned potential OrbMol-v2. The lowest few of each spin were then relaxed in PBE0-D3(BJ), which also gave the harmonic vibrations. That used x2c-TZVPPall on C and H, and the energies' basis on other atoms.", "energies": "Single points on those structures, each with a search for lower electronic states, in x2c-TZVPPall (quadruple zeta from K on) with added diffuse functions, and with no counterpoise correction. Open shells are unrestricted, and so is a singlet where that lowers it. Each species has the spin that is lowest in ωB97M-V, which is the main method. ωB97M(2) is a double hybrid. Its second-order term can fail badly for a partly filled d shell, above all in the first row.", "CCSD(T)": "On restricted Hartree–Fock orbitals, in x2c-TZVPPall, plus MP2's change on going to x2c-QZVPPall with added diffuse functions. Hf to Hg instead have cc-pwCVTZ-PP and cc-pwCVQZ-PP, with core potentials. The valence is correlated, with any shells just under it, and the rest is frozen. It isn't extrapolated to a complete basis.", "thermal_terms": "An ideal gas at 1 bar, of rigid rotors with PBE0-D3(BJ)'s unscaled harmonic vibrations. The entropy of modes under about 100 cm⁻¹ is damped by Grimme's formula. Only one conformer counts, so entropies and free energies of floppy molecules are rough. All the methods share these terms, and the spin–orbit shift.", "charges_and_bond_orders": "Intrinsic charges and spin populations come from the DFT code's own form of intrinsic atomic orbitals, and bond orders are Wiberg–Mayer indices in similar orbitals.", "spin_orbit_coupling": "Its shift is that of self-consistent two-component PBE0, in a triple-zeta basis with spin–orbit core potentials on heavy atoms. A light degenerate radical has its first-order lowering instead, and a free F, Cl or Br atom has its hydride's shift plus that lowering (an atom's from the DFT code's built-in PBE atom)."}, "check_against_measurements": "This reaction counts as unchecked, as the check had too few cases like it. On 30 measured transition metals' bond enthalpies (nearly all to F, Cl or methyl, and none of them to Zr or Hf), ωB97M-V is off by a mean of 18 kJ/mol (4.8%), and passes the marks that were set beforehand.", "check_of_the_search": "Of 139 random reactions that were searched again, with 2.5 times the effort and other random starts, 0 of 263 species and 2 of 32 saddles came out over 4 kJ/mol lower. The largest fall in a barrier was 41 kJ/mol (13%). The reaction enthalpies moved by a mean of 0.1 kJ/mol (0.04%). That leaves out 1 whose repeat hadn't ended.", "products_less_reactants": {"enthalpy_at_298_K_kJ_per_mol": {"ωB97M-V": 287.8, "PBE0-D3(BJ)": 263.6, "r²SCAN-D4": 254.8, "ωB97M(2)": 278.4, "CCSD(T)": 284.4}, "agreement": "The 5 values agree on its sign. They span 33 kJ/mol, or 11% of ωB97M-V's.", "its_parts_kJ_per_mol": {"ωB97M-V electronic energy": 295.5, "spin–orbit shift": 0.0, "PBE0-D3(BJ) zero-point energy": -10.7, "heating to 298 K": 3.0}, "PBE0-D3(BJ)_entropy_at_298_K_J_per_mol_K": 210, "ωB97M-V_Gibbs_energy_at_1_bar_kJ_per_mol": {"298 K": 225, "500 K": 182, "700 K": 140}, "D3(BJ)_dispersion's_part_of_PBE0's_value_kJ_per_mol": 19.9}, "the_broken_bond_in_PBE0-D3(BJ)": {"ligand": "nPr", "distances_Å": {"Y–C": 2.35}, "bond_order": 0.71, "relaxed_force_constant_N_per_m": 145, "ligand's_intrinsic_charge_e": -0.42, "ligand's_Bader_charge_e": -0.65, "electronic_energy_to_part_the_unrelaxed_fragments_kJ_per_mol": 316, "their_relaxation_afterwards_kJ_per_mol": {"the rest": -5, "the ligand": -41}}, "ceilings_on_the_rate": {"method": "A rough ceiling, as no path was searched: the equilibrium constant, times the rate at which the two products would rejoin if every collision of hard spheres 5 Å across did so, and at most kT/h. A barrier to rejoining, a change of spin or the need to line up makes the real rate lower, perhaps by powers of ten. It's the forward rate alone, in the high-pressure limit, so a small molecule at a reactor's pressure can be far slower, and a surface far faster. The rates aren't checked against measurements, and an error of 10 kJ/mol changes one 8-fold at 300 °C. The methods share their entropies, whose error can be tenfold too, and isn't in the spread.", "200 °C": {"log10_of_the_rate_per_s": {"ωB97M-V": -10.9, "PBE0-D3(BJ)": -8.3, "r²SCAN-D4": -7.3, "ωB97M(2)": -9.9, "CCSD(T)": -10.6}, "spread_across_methods_in_powers_of_ten": 3.6, "in_ωB97M-V": {"set_by": "the products' parting", "ΔH_kJ_per_mol": 287, "log10_of_the_prefactor_of_exp(−ΔH/RT)_per_s": 20.7}}, "300 °C": {"log10_of_the_rate_per_s": {"ωB97M-V": -5.4, "PBE0-D3(BJ)": -3.2, "r²SCAN-D4": -2.4, "ωB97M(2)": -4.6, "CCSD(T)": -5.1}, "spread_across_methods_in_powers_of_ten": 3.0, "in_ωB97M-V": {"set_by": "the products' parting", "ΔH_kJ_per_mol": 285, "log10_of_the_prefactor_of_exp(−ΔH/RT)_per_s": 20.6}}, "400 °C": {"log10_of_the_rate_per_s": {"ωB97M-V": -1.6, "PBE0-D3(BJ)": 0.3, "r²SCAN-D4": 1.0, "ωB97M(2)": -0.9, "CCSD(T)": -1.3}, "spread_across_methods_in_powers_of_ten": 2.6, "in_ωB97M-V": {"set_by": "the products' parting", "ΔH_kJ_per_mol": 284, "log10_of_the_prefactor_of_exp(−ΔH/RT)_per_s": 20.5}}}, "species": [{"species": "Y(nPr)3", "name": "tripropylyttrium", "formula": "C9H21Y", "spin": "singlet", "starts_relaxed": {"by the learned potential": 48, "by DFT, until clearly higher": 2}, "in_PBE0-D3(BJ)": {"bonds_to_the_centre": [{"ligand": "nPr", "count": 3, "distances_Å": {"Y–C": 2.343}, "bond_order": 0.72, "relaxed_force_constant_N_per_m": 144, "ligand's_intrinsic_charge_e": -0.37}], "angles_degrees": {"C–Y–C": [117, 126]}, "centre's_charge_e": {"intrinsic": 1.18, "Bader": 1.95}, "dipole_moment_D": 0.44, "highest_filled_level_eV": -5.53, "orbital_gap_eV": 4.98, "zero_point_energy_kJ_per_mol": 718.4, "entropy_at_298_K_J_per_mol_K": 525, "strongest_harmonic_infrared_bands_[cm⁻¹,km/mol]": [[530, 65], [2601, 210], [3033, 96], [3048, 85], [3105, 85]], "atoms_Å": "Y 0.000 0.000 0.000; C 2.165 2.043 -0.148; C 2.449 0.744 0.604; C 1.467 0.522 1.750; H 1.126 2.146 -0.516; H 2.299 2.892 0.524; H 2.814 2.173 -1.015; H 2.405 -0.103 -0.126; H 3.506 0.726 0.890; H 1.383 1.426 2.358; H 1.793 -0.301 2.394; C 2.194 -1.534 -2.910; C 0.826 -1.184 -2.344; C 0.372 -2.014 -1.152; H 2.502 -0.851 -3.706; H 2.180 -2.548 -3.312; H 2.955 -1.504 -2.126; H 0.884 -0.071 -2.124; H 0.076 -1.202 -3.140; H 1.194 -2.622 -0.761; H -0.446 -2.683 -1.419; C -2.506 0.471 1.592; C -2.609 0.242 0.086; C -1.828 1.292 -0.701; H -2.957 1.431 1.848; H -1.469 0.541 1.969; H -2.996 -0.313 2.170; H -3.665 0.147 -0.190; H -2.235 -0.791 -0.142; H -2.081 1.254 -1.765; H -2.056 2.292 -0.325"}}, {"species": "Y(nPr)2", "name": "dipropylyttrium", "formula": "C6H14Y", "spin": "doublet", "⟨S²⟩_in_ωB97M-V": 0.751, "starts_relaxed": {"by the learned potential": 36, "by DFT, until clearly higher": 4}, "in_PBE0-D3(BJ)": {"bonds_to_the_centre": [{"ligand": "nPr", "count": 2, "distances_Å": {"Y–C": 2.303}, "bond_order": 0.79, "relaxed_force_constant_N_per_m": 154, "ligand's_intrinsic_charge_e": -0.39}], "angles_degrees": {"C–Y–C": [114]}, "centre's_charge_e": {"intrinsic": 0.76, "Bader": 1.33}, "centre's_intrinsic_spin_population": 0.94, "dipole_moment_D": 0.39, "highest_filled_level_eV": -3.71, "orbital_gap_eV": 2.23, "zero_point_energy_kJ_per_mol": 476.1, "entropy_at_298_K_J_per_mol_K": 448, "strongest_harmonic_infrared_bands_[cm⁻¹,km/mol]": [[482, 45], [2576, 135], [2658, 76], [3040, 62], [3090, 50]], "atoms_Å": "Y 0.000 0.000 0.000; C 1.121 -3.691 1.174; C 0.365 -2.379 1.325; C -0.774 -2.140 0.354; H 0.450 -4.530 1.364; H 1.502 -3.799 0.156; H 1.967 -3.762 1.863; H 0.019 -2.261 2.356; H 1.171 -1.581 1.247; H -0.661 -2.739 -0.557; H -1.750 -2.353 0.790; C -2.289 0.679 -2.266; C -0.995 1.449 -2.046; C 0.234 0.574 -2.218; H -2.338 0.323 -3.297; H -3.172 1.286 -2.062; H -2.349 -0.216 -1.632; H -1.046 1.884 -1.004; H -0.988 2.361 -2.652; H 1.138 1.166 -2.397; H 0.112 -0.135 -3.038"}}, {"species": "nPr", "name": "propyl radical", "formula": "C3H7", "smiles": "[CH2]CC", "spin": "doublet", "⟨S²⟩_in_ωB97M-V": 0.753}], "run_times": ["search over shapes, conformers and spins, with the learned potential OrbMol-v2, 3 runs (10 to 31 atoms): 22 to 500 s each on 4 vCPUs (AMD EPYC).", "PBE0-D3(BJ) relaxations and vibrations, in the DFT code (31 atoms): 417 s on 16 vCPUs (AMD EPYC).", "single points in four functionals, with PBE0's charges and bond orders, in the DFT code (31 atoms): 182 s on 16 vCPUs (AMD EPYC).", "PBE0-D3(BJ) relaxations and vibrations, in the DFT code (21 atoms): 1,069 s on 8 vCPUs (AMD EPYC).", "single points in four functionals, with PBE0's charges and bond orders, in the DFT code (21 atoms): 512 s on 8 vCPUs (AMD EPYC).", "PBE0-D3(BJ) relaxations and vibrations, in the DFT code (10 atoms): 15 s on 4 vCPUs (AMD EPYC).", "single points in four functionals, with PBE0's charges and bond orders, in the DFT code (10 atoms): 35 s on 4 vCPUs (AMD EPYC).", "PBE0 single points without and with spin–orbit coupling, in the DFT code, 2 runs (21 to 31 atoms): 41 to 152 s each on 8 vCPUs (AMD EPYC).", "CCSD(T) in a triple-zeta basis, and MP2 in a quadruple-zeta one, in the DFT code (31 atoms): 52 s on one H200.", "CCSD(T) in a triple-zeta basis, and MP2 in a quadruple-zeta one, in the DFT code (21 atoms): 1,646 s on 32 vCPUs (AMD EPYC).", "PBE0 single points without and with spin–orbit coupling, in the DFT code (10 atoms): 13 s on 4 vCPUs (AMD EPYC).", "CCSD(T) in a triple-zeta basis, and MP2 in a quadruple-zeta one, in the DFT code (10 atoms): 22 s on 8 vCPUs (AMD EPYC).", "PBE0-D3(BJ) single points of the two unrelaxed fragments, in the DFT code (21 atoms): 19 s on 8 vCPUs (AMD EPYC)."]}